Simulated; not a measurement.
{"material": "amorphous SiO₂/largely crystalline HfO₂ with an oxide layer of 75% Y and 25% Ga", "family": "dipole layers between amorphous silica and largely crystalline hafnia", "design": {"dopant": "Ga", "codopant": "Y", "share": 75}, "added_cations_1e14_per_cm2": {"Ga": 1.81, "Y": 5.44}, "method": "Learned potentials made this structure. NEP89 quenched the two films, and PET-MAD relaxed them, and then, with every mass set to 25 u, melted the middle of the stack at 5000 K, held it at 3200 K for 4.5 ps, cooled it to 1400 K in 9 ps and then to 100 K, and relaxed it. r²SCAN at 500 eV (PAW, Γ point, dipole correction) then relaxed it for up to 12 steps, towards 0.12 eV/Å. Atoms tagged 0 stayed where the potentials put them, and those tagged 2 moved as one body. The undoped stacks' and crystalline oxides' values were calculated beforehand in the DFT code, with the same PAW files. A threshold shift is the vacuum step of a blank, which is the same stack with a layer of HfO₂, less this stack's.", "check_against_measurements": "This method missed its check: for six elements, differences between mean shifts were 0.32 V off, where 0.25 was allowed and predicting no change gives 0.44. That supports a large change's direction, and not its size. The other quantities are unchecked. No measured shift was compared for Ga. Measured with Y alone, in other stacks: −0.14 V for 0.1 nm of its oxide, and −0.22 V for 0.7 nm (Zheng et al., IEEE Transactions on Electron Devices, 2022).", "limits": "There is no silicon channel, gate metal or fixed charge, and the layer was put at the interface by hand. The potentials have no explicit long-range electrostatics. PET-MAD's energies favour large dipoles more than r²SCAN's do, so it probably exaggerates differences between layers. The slab's free faces can set its gap. The melt's height is fixed by an assumed volume for each oxide, which the added thickness mostly repeats.", "note": "This is one small glass. Its step scatters from glass to glass by 0.6 to 1.2 V, depending on the layer, so only the mean of many is a prediction. A state's shares are as the DFT code divides it among the atoms, and another division would give other shares.", "zero_of_the_shifts": "The blank only adds HfO₂ to HfO₂, which should shift nothing, yet its vacuum step lies 0.26 ± 0.05 V from that of the stack with no layer, for an unknown cause. So the zero of these shifts is unsure by about that much, and those from the blank were mostly more negative than the measured ones. This layer's mean shift is negative from the blank and positive from the stack with no layer, so the calculation doesn't show which way it moves a threshold.", "threshold_shift_of_all_cells_V": {"mean": -0.229, "standard_error": 0.067, "cells": 128, "mean_from_the_stack_with_no_layer": 0.036}, "r2SCAN": {"vacuum_step_hafnia_less_silica_eV": -0.688, "slab_gap_eV": 4.307, "highest_filled_state_shares": {"O": 0.95, "Si": 0.0, "Hf": 0.05, "Ga": 0.0, "Y": 0.0}, "lowest_empty_state_shares": {"O": 0.62, "Si": 0.11, "Hf": 0.13, "Ga": 0.08, "Y": 0.06}, "threshold_shift_V": -0.734, "largest_force_left_eV_per_angstrom": 0.111, "dopants": {"Ga": {"effective_coordination_number": 3.4, "oxygen_bond_angstrom": 1.813, "share_of_its_oxygens_on_Si": 0.57, "share_of_its_oxygens_on_Hf": 0.0}, "Y": {"effective_coordination_number": 5.07, "oxygen_bond_angstrom": 2.256, "share_of_its_oxygens_on_Si": 0.38, "share_of_its_oxygens_on_Hf": 0.58}}, "Si_O_Si_bridges": 42, "oxygens_on_one_Si": 12, "O_O_bonds": 0}, "structure_from_the_learned_potentials": {"cell_angstrom": [10.5, 10.5, 29.0], "elements": "O O Si O O O O O O Si Si O Si Si Si O O O Si O O O Si O O O Si Si O O Si O O O Si O Si O O Si O O O O O Si O Si O Si Si O O Si Si Si O O O O O Si O O O O Si Si O O O O Hf Hf O Hf O O Hf O Hf O O Hf Hf O Hf O Hf O O O O O O Hf O O O O O Hf O Hf O O Hf Hf O O Hf O O O O O O O O O Hf O O O O Hf O O Hf Hf Hf O O Hf O Hf Hf O O O O O Hf O O O O O Ga O O Y O O O Ga Y O Y O Y Y O Y", "tags": "10000100011111010100010000011110100100011101110110011100100100010010101011121212111122212122221111112211112121212221212212112212111122222222112211111111111111111111", "positions_angstrom": [[4.895, 4.59, 9.97], [2.27, 1.735, 8.32], [4.449, 5.534, 6.122], [8.019, 7.15, 5.13], [8.524, 3.012, 6.354], [10.406, 5.41, 10.39], [5.318, 6.712, 5.381], [0.569, 9.319, 8.57], [6.514, 10.289, 7.62], [2.628, 0.681, 9.563], [3.154, 7.211, 11.84], [6.105, 8.299, 9.788], [1.158, 3.102, 12.292], [0.95, 9.155, 11.286], [6.81, 8.898, 8.437], [1.472, 1.572, 12.778], [5.598, 1.404, 5.757], [8.34, 9.08, 9.053], [6.651, 0.181, 6.022], [6.735, 7.722, 7.327], [9.37, 0.597, 7.773], [2.269, 8.556, 12.126], [8.494, 4.187, 7.467], [1.124, 5.967, 8.245], [9.398, 8.479, 6.821], [2.342, 7.92, 7.099], [1.857, 1.486, 6.732], [9.986, 3.855, 10.07], [3.633, 1.35, 10.613], [2.888, 6.303, 13.217], [7.69, 2.741, 12.04], [7.057, 4.287, 8.167], [4.958, 4.798, 12.647], [2.818, 5.676, 6.028], [5.484, 4.293, 8.512], [10.479, 3.713, 13.159], [4.62, 2.615, 6.255], [8.17, 0.663, 5.585], [8.886, 5.684, 7.051], [6.294, 7.514, 11.227], [10.25, 9.59, 12.267], [6.766, 5.886, 11.2], [1.88, 10.378, 6.5], [4.727, 7.505, 11.741], [0.768, 3.044, 10.683], [1.052, 6.425, 9.844], [4.791, 5.529, 7.718], [3.574, 4.796, 13.448], [7.386, 8.118, 12.232], [1.972, 9.331, 7.734], [1.638, 6.504, 6.779], [8.731, 3.696, 11.083], [2.622, 3.779, 12.599], [5.785, 4.539, 11.3], [9.27, 1.555, 6.45], [6.573, 7.714, 5.708], [0.482, 7.84, 10.418], [0.367, 1.914, 6.173], [4.869, 4.063, 5.522], [4.175, 9.154, 15.878], [4.868, 2.918, 7.856], [9.285, 6.987, 6.168], [3.149, 9.836, 8.725], [6.338, 3.016, 11.164], [9.59, 3.572, 8.495], [6.321, 9.27, 5.235], [4.178, 7.883, 16.829], [9.541, 9.507, 8.077], [1.467, 0.009, 10.544], [3.066, 2.214, 5.935], [2.525, 6.369, 10.576], [0.346, 6.641, 5.777], [4.639, 4.037, 19.755], [8.385, 4.431, 19.548], [10.041, 0.246, 20.275], [3.163, 0.727, 22.333], [6.668, 0.597, 20.158], [8.412, 9.819, 21.854], [4.934, 10.061, 19.6], [6.661, 7.414, 23.868], [9.68, 4.226, 16.415], [4.6, 4.378, 17.723], [10.203, 5.745, 20.254], [6.867, 1.82, 18.093], [10.162, 5.975, 22.344], [3.158, 4.601, 23.818], [8.416, 3.31, 23.441], [0.842, 0.221, 17.904], [4.914, 8.562, 23.438], [2.918, 2.369, 16.225], [1.414, 7.091, 22.052], [4.911, 1.846, 22.048], [4.913, 7.093, 22.05], [3.16, 9.851, 23.801], [3.978, 5.944, 19.977], [8.287, 9.769, 19.736], [8.338, 5.08, 15.25], [0.237, 7.723, 16.64], [8.206, 0.334, 17.973], [3.035, 6.785, 16.41], [10.161, 7.413, 23.867], [3.163, 5.974, 22.344], [2.896, 3.2, 19.853], [1.072, 4.056, 19.708], [4.122, 8.495, 18.444], [9.828, 3.138, 19.851], [6.662, 5.977, 22.341], [1.13, 1.582, 16.521], [10.166, 2.161, 23.861], [4.4, 1.067, 13.663], [8.413, 8.565, 23.439], [9.201, 8.402, 18.67], [8.418, 4.569, 21.861], [1.417, 1.845, 22.042], [1.408, 9.817, 21.854], [6.529, 3.187, 19.608], [6.665, 9.857, 23.81], [1.426, 8.204, 19.473], [4.918, 9.818, 21.855], [10.167, 4.603, 23.819], [1.349, 10.071, 19.719], [3.163, 2.157, 23.868], [6.788, 5.778, 20.091], [9.332, 5.47, 17.99], [4.908, 4.567, 21.862], [4.912, 3.31, 23.443], [8.719, 9.694, 14.608], [6.663, 4.604, 23.812], [2.664, 4.541, 16.824], [5.493, 6.954, 19.111], [0.202, 6.966, 18.541], [3.16, 0.334, 20.2], [8.411, 7.094, 22.05], [10.164, 0.726, 22.335], [6.662, 2.164, 23.864], [1.413, 8.561, 23.439], [6.662, 0.728, 22.336], [3.165, 7.411, 23.87], [10.162, 9.855, 23.809], [8.414, 1.845, 22.048], [0.995, 5.076, 15.633], [1.731, 5.524, 18.432], [1.415, 3.31, 23.44], [1.413, 4.566, 21.859], [8.318, 1.329, 12.283], [0.763, 0.033, 15.284], [7.955, 3.525, 17.56], [6.45, 8.598, 19.718], [3.297, 1.289, 12.377], [6.193, 2.208, 16.181], [9.933, 2.318, 15.664], [9.891, 0.949, 13.744], [0.953, 3.343, 17.652], [7.423, 3.67, 13.337], [5.104, 0.752, 18.041], [8.906, 8.579, 13.171], [1.298, 7.124, 14.927], [5.554, 6.954, 17.093], [8.928, 5.229, 13.082], [3.942, 4.562, 14.988], [4.505, 0.841, 15.756], [9.637, 9.577, 16.617], [9.952, 7.108, 13.589], [6.262, 4.294, 15.871]]}, "structure_after_r2SCAN": {"cell_angstrom": [10.5, 10.5, 29.0], "elements": "O O Si O O O O O O Si Si O Si Si Si O O O Si O O O Si O O O Si Si O O Si O O O Si O Si O O Si O O O O O Si O Si O Si Si O O Si Si Si O O O O O Si O O O O Si Si O O O O Hf Hf O Hf O O Hf O Hf O O Hf Hf O Hf O Hf O O O O O O Hf O O O O O Hf O Hf O O Hf Hf O O Hf O O O O O O O O O Hf O O O O Hf O O Hf Hf Hf O O Hf O Hf Hf O O O O O Hf O O O O O Ga O O Y O O O Ga Y O Y O Y Y O Y", "tags": "10000100011111010100010000011110100100011101110110011100100100010010101011121212111122212122221111112211112121212221212212112212111122222222112211111111111111111111", "positions_angstrom": [[4.884, 4.57, 9.963], [2.27, 1.735, 8.32], [4.449, 5.534, 6.122], [8.019, 7.15, 5.13], [8.524, 3.012, 6.354], [10.437, 5.381, 10.397], [5.318, 6.712, 5.381], [0.569, 9.319, 8.57], [6.514, 10.289, 7.62], [2.646, 0.685, 9.554], [3.201, 7.175, 11.801], [6.1, 8.302, 9.774], [1.211, 3.091, 12.238], [0.999, 9.127, 11.261], [6.81, 8.898, 8.437], [1.509, 1.568, 12.746], [5.598, 1.404, 5.757], [8.34, 9.076, 9.047], [6.651, 0.181, 6.022], [6.735, 7.722, 7.327], [9.37, 0.597, 7.773], [2.317, 8.517, 12.09], [8.494, 4.187, 7.467], [1.124, 5.967, 8.245], [9.398, 8.479, 6.821], [2.342, 7.92, 7.099], [1.857, 1.486, 6.732], [10.008, 3.83, 10.063], [3.664, 1.368, 10.57], [2.945, 6.24, 13.15], [7.697, 2.709, 12.015], [7.057, 4.287, 8.167], [5.038, 4.8, 12.604], [2.818, 5.676, 6.028], [5.484, 4.293, 8.512], [10.554, 3.757, 13.084], [4.62, 2.615, 6.255], [8.17, 0.663, 5.585], [8.886, 5.684, 7.051], [6.33, 7.484, 11.186], [10.278, 9.562, 12.2], [6.806, 5.862, 11.1], [1.88, 10.378, 6.5], [4.772, 7.47, 11.72], [0.793, 3.0, 10.634], [1.08, 6.398, 9.842], [4.791, 5.529, 7.718], [3.639, 4.738, 13.368], [7.442, 8.053, 12.182], [1.972, 9.331, 7.734], [1.638, 6.504, 6.779], [8.754, 3.659, 11.067], [2.705, 3.734, 12.487], [5.832, 4.52, 11.249], [9.27, 1.555, 6.45], [6.573, 7.714, 5.708], [0.525, 7.819, 10.387], [0.367, 1.914, 6.173], [4.869, 4.063, 5.522], [4.34, 9.034, 15.674], [4.868, 2.918, 7.856], [9.285, 6.987, 6.168], [3.149, 9.836, 8.725], [6.368, 2.994, 11.115], [9.59, 3.572, 8.495], [6.321, 9.27, 5.235], [4.324, 7.77, 16.637], [9.541, 9.507, 8.077], [1.509, -0.006, 10.542], [3.066, 2.214, 5.935], [2.568, 6.347, 10.534], [0.346, 6.641, 5.777], [4.769, 3.918, 19.586], [8.489, 4.302, 19.371], [10.158, 0.113, 20.095], [3.274, 0.59, 22.152], [6.78, 0.468, 19.981], [8.524, 9.682, 21.673], [5.053, 9.931, 19.422], [6.773, 7.277, 23.686], [9.841, 4.136, 16.266], [4.746, 4.294, 17.566], [10.318, 5.618, 20.083], [6.996, 1.698, 17.916], [10.274, 5.838, 22.163], [3.27, 4.464, 23.637], [8.527, 3.173, 23.259], [0.972, 0.095, 17.737], [5.025, 8.425, 23.257], [3.039, 2.23, 16.094], [1.525, 6.954, 21.871], [5.023, 1.709, 21.866], [5.024, 6.956, 21.868], [3.272, 9.714, 23.62], [4.094, 5.823, 19.798], [8.398, 9.651, 19.577], [8.502, 5.041, 15.125], [0.339, 7.618, 16.516], [8.336, 0.219, 17.81], [3.159, 6.688, 16.256], [10.272, 7.276, 23.686], [3.274, 5.837, 22.163], [3.018, 3.095, 19.64], [1.18, 3.942, 19.542], [4.25, 8.379, 18.245], [9.938, 3.015, 19.659], [6.773, 5.84, 22.16], [1.242, 1.466, 16.373], [10.278, 2.024, 23.68], [4.519, 1.061, 13.531], [8.524, 8.428, 23.258], [9.309, 8.268, 18.541], [8.529, 4.432, 21.68], [1.528, 1.708, 21.861], [1.52, 9.68, 21.673], [6.656, 3.054, 19.426], [6.776, 9.72, 23.629], [1.571, 8.084, 19.303], [5.03, 9.681, 21.674], [10.279, 4.466, 23.637], [1.472, 9.944, 19.555], [3.274, 2.021, 23.686], [6.885, 5.64, 19.9], [9.456, 5.349, 17.831], [5.02, 4.43, 21.68], [5.024, 3.173, 23.261], [8.755, 9.637, 14.532], [6.775, 4.467, 23.631], [2.798, 4.42, 16.694], [5.604, 6.822, 18.906], [0.32, 6.857, 18.41], [3.284, 0.207, 20.014], [8.523, 6.957, 21.869], [10.276, 0.589, 22.153], [6.774, 2.027, 23.682], [1.524, 8.424, 23.258], [6.774, 0.591, 22.154], [3.277, 7.274, 23.689], [10.274, 9.718, 23.628], [8.526, 1.708, 21.866], [1.139, 4.985, 15.487], [1.833, 5.411, 18.271], [1.527, 3.173, 23.259], [1.524, 4.429, 21.678], [8.316, 1.298, 12.26], [0.841, -0.079, 15.126], [8.069, 3.417, 17.365], [6.563, 8.462, 19.534], [3.332, 1.304, 12.332], [6.323, 2.081, 16.007], [10.04, 2.221, 15.519], [9.928, 0.879, 13.678], [1.063, 3.234, 17.478], [7.431, 3.657, 13.302], [5.243, 0.62, 17.864], [8.965, 8.527, 13.109], [1.404, 7.046, 14.825], [5.702, 6.849, 16.886], [8.976, 5.236, 12.98], [4.014, 4.447, 14.884], [4.638, 0.724, 15.609], [9.743, 9.465, 16.5], [10.043, 7.073, 13.481], [6.448, 4.163, 15.665]]}, "run_times": ["melt and quench of 2 cells with the learned potential PET-MAD, 64 runs (164 atoms): 2,831 to 5,038 s each on 4 vCPUs (AMD EPYC, Intel Xeon).", "r²SCAN relaxation, 128 runs (164 atoms): 103 to 878 s each on 16 vCPUs (AMD EPYC, Intel Xeon).", "HSE06 single point, 4 runs (164 atoms): 434 to 702 s each on 16 vCPUs (AMD EPYC, Intel Xeon)."]}